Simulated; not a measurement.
{"formula": "Zn2MnSe3", "space_group": "Cc", "property": "refractive index and optical absorption", "method": {"name": "r²SCAN by independent particles, moved to HSE06's gap, without excitons, local fields, phonons or spin–orbit coupling", "program": "dft", "known_error": "We have no test on magnets, and in our tests on 54 other crystals with direct gaps over 1.2 eV, it missed the refractive index measured below the gap by 3% on average."}, "notes": ["In a magnet one shift for all transitions is crude, and those within an ion's own shell, which colour many such crystals, are missing.", "The onsets share the error of HSE06's gap. In our tests on eight chalcogenides of divalent manganese, HSE06 missed the measured gap by 0.3 eV on average, and was about 1 eV too narrow in the one oxide.", "The remaining notes are on the crystal's structure and ground state.", "r²SCAN can choose the wrong magnetic order, or give one to a crystal that really has none."], "caution": "The crystal's structure or ground state is in some doubt; see the notes after the results.", "structure": {"cell": {"a": 7.024, "b": 12.175, "c": 6.989, "beta": 109.31}, "sites": [["Zn", "4a", -0.0001, 0.0835, -0.0004], ["Zn", "4a", 0, 0.2474, 0.5], ["Mn", "4a", 0.0007, 0.4165, 0.9994], ["Se", "4a", 0.1184, 0.0822, 0.3721], ["Se", "4a", 0.1285, 0.2461, 0.8731], ["Se", "4a", 0.1297, 0.412, 0.3807]], "relaxed_in": "r²SCAN", "starting_structure": "a calculated one from the Alexandria database"}, "values": {"refractive_index_at_long_wavelengths": 2.44, "electronic_permittivity": 5.95, "refractive_index_at_589_nm": 2.6, "refractive_index_at_589_nm_by_polarisation": {"at 11° from a": 2.6, "at 11° from b": 2.6, "nearly perpendicular to the ab plane": 2.61}, "birefringence_at_long_wavelengths": 0.012, "birefringence_at_589_nm": 0.017, "abbe_number": null, "onset_of_direct_absorption_at_1_per_μm_eV": 2.73, "onset_above_band_gap_eV": 0.04, "onset_of_direct_absorption_at_10_per_μm_eV": 3.52, "direct_absorption_at_589_nm_per_μm": 0, "efficiency_of_an_ideal_solar_cell_0.5_μm_thick_by_direct_absorption_percent": 8.2}, "ground_state": {"method": "r²SCAN", "program": "dft", "energy_above_hull_meV_per_atom": 10, "magnetic_order": "antiferromagnetic"}, "notes_on_the_results": {"notes": ["Every transition is moved up by 0.60 eV, which makes the least direct gap 2.68 eV, as in HSE06. That is also its band gap.", "The transition across r²SCAN's least direct gap is allowed: its Kane energy 2|p|²/m is 5.41 eV, as a mean over polarisations. That is summed over the 2 transitions within about 0.03 eV of the lowest. Another strong transition lies only 0.06 eV higher, and isn't counted.", "The polarisations' onsets lie close together: their spread, from where one reaches 1 per μm to where all do, is 0.06 eV.", "Up to 10 eV, the mean ε₂, smoothed, has peaks of 7.7 at 5.4 eV and 8.6 at 6.9 eV.", "The mean index rises by 0.1660 from 656 to 486 nm, for an Abbe number of 9.7, which doesn't count, since the crystal absorbs at or near those wavelengths.", "Sunlight (AM1.5G) offers 4.1 mA/cm² above the band gap of 2.68 eV, of which a film 500 nm thick on a mirror, with no reflection at its front, absorbs 3.7. With only the radiative loss of a perfect absorber with that gap, a film's efficiency would be 8.2%.", "The remaining notes are on the crystal's structure and ground state.", "Without a U, the gap in r²SCAN of a compound with moments on an open d shell can be several times too narrow."]}, "run_times": {"this_property": ["HSE06 single point with band energies (24 atoms, 18 k-points, bands at 7 k-points, spin-polarised): 2.6 min on 32 vCPUs (AMD EPYC).", "r²SCAN single point with independent-particle optics, 2 runs (24 atoms, 80 k-points, spin-polarised): 2.7 min (1 k-point for the optics, 61 empty bands) and 1.7 h (124 empty bands) on 16 vCPUs (AMD EPYC).", "Together these used 29 vCPU-hours."]}}